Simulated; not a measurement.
{"formula": "Ta2Co21B6", "space_group": "Fm-3m", "property": "magnetocrystalline anisotropy and orbital moments", "method": {"name": "r²SCAN with spin–orbit coupling, by second variation with a local stand-in for r²SCAN's exchange–correlation kernel in the spins' response", "program": "dft", "known_error": "We haven't tested its orbital moments against measurements."}, "notes": ["Orbital moments are means over a site's atoms, within atomic spheres, in second variation, and positive where parallel to the atom's spin.", "The finest k-mesh has 125 points, with 159 empty bands and a smearing of 0.1 eV.", "An element's sites are numbered as they come in the structure.", "The remaining notes are on the crystal's structure and ground state.", "r²SCAN puts the magnetic metals Cr, Fe and Co too low in energy beside many of their compounds, so one that has been made can seem unstable, most of all where that element is among its competing phases.", "r²SCAN can give a metal moments that are too large, or that the real one lacks, and can choose the wrong order."], "values": {"anisotropy_constant_MJ_per_m3": null, "spin_magnetisation_T": 1.02, "orbital_moments_μB": {"spins along a": {"Ta": -0.009, "Co1": 0.087, "Co2": 0.027, "Co3": 0.066}}}, "structure": {"cell": {"a": 10.45}, "sites": [["Ta", "8c", 0.25, 0.25, 0.25], ["Co", "4a", 0, 0, 0], ["Co", "32f", 0.3836, 0.3836, 0.3836], ["Co", "48h", 0, 0.1714, 0.1714], ["B", "24e", 0.2745, 0, 0]], "relaxed_in": "r²SCAN", "starting_structure": "a calculated one from the Materials Project"}, "ground_state": {"method": "r²SCAN", "program": "dft", "energy_above_hull_meV_per_atom": 10, "magnetic_order": "ferromagnetic"}, "notes_on_the_results": {"notes": ["Spin–orbit coupling is added to the collinear state by second variation. In r²SCAN the spin moments within atomic spheres are Ta −0.20, Co1 2.11, Co2 0.76, Co3 1.61, B −0.08 μB.", "The crystal and its order are cubic, so to second order in the coupling no direction is favoured. The fourth-order constant that is left isn't calculated. In a metal it is usually some hundredths of a MJ/m³, but can be much more where an atom has a large orbital moment."]}, "run_times": {"this_property": ["r²SCAN single point with force-theorem magnetic anisotropy (29 atoms, 5×5×5 k-mesh, spin-polarised): 63 s on 16 vCPUs (AMD EPYC)."]}}